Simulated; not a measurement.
{"formula": "Ba2Rh4InSn", "space_group": "P-3m1", "property": "optical response and colour of a metal", "method": {"name": "r²SCAN", "program": "dft", "known_error": "In our tests on 21 metals, its reflectance near 633 nm missed the measured one by 4 percentage points in the median, but by 19 to 28 in copper, TiN and AuAl₂, and in an earlier test by 38 in VN."}, "notes": ["The spectrum is that of independent particles, without local fields or spin–orbit coupling. The free electrons' damping isn't calculated, but taken as 0.1 eV. The transitions between bands are smeared by 0.1 eV, and their lifetimes, which would smooth peaks and dips, are left out.", "A reflectance is a flat surface's at normal incidence, and the colour is that of its mirror reflection in daylight. They and ε are means over polarisations. The film is free-standing and has that mean ε, and the sunlight is AM1.5G. The sphere is far smaller than the wavelength, and a value for a range is a mean over photon energy. The dip is the lowest clear local minimum from 390 to 750 nm, and its place is only rough.", "The lowest plasmon is taken as the first energy at which ε₁ rises through zero with an ε₂ under 2, or under 5 if that zero is sharp. The strongest peak of energy loss can lie far higher. Over 8 eV ε₁ often grazes zero, so the plasmon can be many eV wide, and another zero could have counted. Its energy hasn't been tested against measurement."], "values": {"unscreened_plasma_energy_of_free_electrons_eV": 3.07, "least_unscreened_plasma_energy_over_polarisations_eV": 0.56, "polarisation_of_plasmon_and_onset": "across c", "lowest_plasmon_eV": 10.24, "interband_onset_eV": null, "reflectance_percent": {"450 nm": 43, "550 nm": 44, "633 nm": 48, "650 nm": 49}, "permittivity_at_633_nm": {"ε1": 0.89, "ε2": 11}, "dip_in_reflectance": {"wavelength_nm": 530, "reflectance_percent": 43}, "interband_ε2": {"0.5 eV": 67, "0.75 eV": 41, "1 eV": 31, "1.25 eV": 22, "1.5 eV": 15, "2 eV": 11, "3 eV": 14, "5 eV": 3.0}, "colour_CIELAB": {"L*": 73, "a*": 3, "b*": 0, "C*": 3}, "sunlight_absorbed_by_an_opaque_piece_percent": 45, "daylight_through_a_10_nm_film_percent": 37, "width_of_hyperbolic_range_eV": 0.0, "absorption_of_a_small_sphere_in_water_um2_per_um3": {"400 to 700 nm": 18, "700 to 1350 nm": 5.3}, "mean_interband_ε2_from_800_to_2500_nm": 34}, "structure": {"cell": {"a": 4.595, "c": 11.189}, "sites": [["Ba", "2d", "1/3", "2/3", 0.2583], ["Rh", "2d", "1/3", "2/3", 0.5395], ["Rh", "2d", "1/3", "2/3", 0.9878], ["In", "1a", 0, 0, 0], ["Sn", "1b", 0, 0, 0.5]], "relaxed_in": "r²SCAN", "starting_structure": "a calculated one from the Open Quantum Materials Database"}, "ground_state": {"method": "r²SCAN", "program": "dft", "energy_above_hull_meV_per_atom": 10, "magnetic_order": "none"}, "notes_on_the_results": {"notes": ["The free electrons' plasma energy is 3.07 eV (3.7 across c and 0.6 along c). The plasmon is given for light polarised across c, where the crystal conducts best. That polarisation's ε₁ first rises through zero at 0.38 eV, but with an ε₂ of 71 that is too damped to count as a plasmon. The lowest zero that is sharp, or has little loss, is the plasmon at 10.24 eV.", "Up to 8 eV, the mean ε₂ of the transitions between bands has local peaks of 75 at 0.6 eV and 14 at 3.0 eV. For light polarised across c, the ε₂ of the transitions between bands is already over 1 at 0.3 eV, the lowest energy that is looked at, so no onset is given. A clear window, in which it stays under 1 just above the plasmon, is looked for only where the plasmon lies under 5 eV.", "At 633 nm, by axis, ε is −3.7 + 10i across c and 10 + 12i along c. Depending on the polarisation, it reflects 52% across c and 40% along c, a contrast of 12 points.", "Between 0.5 and 5 eV, a small sphere of it in water absorbs with its most prominent peak at 4.46 eV, where its cross-section for each volume is 120 μm² per μm³ and ε is −2.1 + 2.7i. The sphere's plasmon needs ε₁ near −3.5 and a small ε₂.", "From 0.55 eV to 2.34 eV, ε₁ is negative for one polarisation and positive for another, and that is the widest of several such stretches. But to count as hyperbolic it has to be larger in size than ε₂ in both, and no such range is 0.05 eV wide. Within that stretch it comes nearest at 1.36 eV, where ε is −17 + 20i across c and 12 + 14i along c."]}, "run_times": {"this_property": ["r²SCAN single point with independent-particle optics (8 atoms, 400 k-points, 146 bands, k·p interpolation between the k-points): 71 s on 4 vCPUs (AMD EPYC)."]}}